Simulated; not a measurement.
{"formula": "Mg8ZnN6", "space_group": "P6_3/mcm", "property": "electronic permittivity and Born charges", "method": {"name": "HSE06 perturbation theory, with the ions held, on the structure from r²SCAN", "program": "dft", "known_error": "In our tests of HSE06 on 19 crystals without moments, the electronic permittivity was typically 2% from the measured one, and at worst 35% too low."}, "notes": ["The indices and the reflectance, at normal incidence, hold well below the gap and above the vibrations, and the polarisability is by Clausius and Mossotti's relation. A single permittivity is a mean over directions, and the single index and the reflectance follow from the mean electronic permittivity. The principal indices are listed lowest first, and the birefringence is their spread.", "Tensors have x along a and y in the plane of a and b, and a Born tensor is that of the atom at its site's listed position, with a row for each direction of the field. An element's sites are numbered in the structure's order.", "The structure's stability wasn't tested in HSE06.", "The remaining notes are on the crystal's structure and ground state.", "The gap in r²SCAN is typically 20 to 30% too narrow, by our tests."], "values": {"electronic_permittivity": 4.91, "refractive_index": 2.22, "principal_refractive_indices": [2.18, 2.18, 2.285], "birefringence": 0.104, "reflectance_below_the_gap": 0.143, "electronic_polarisability_Å3_per_formula_unit": 25.1, "electronic_permittivity_tensor": [[4.75, 0, 0], [0, 4.75, 0], [0, 0, 5.22]], "born_charges_e": [{"site": "Mg1", "mean": 1.75, "tensor": [[1.64, -0.15, 0], [0.15, 1.64, 0], [0, 0, 1.97]]}, {"site": "Mg2", "mean": 1.75, "tensor": [[1.73, 0, -0.1], [0, 1.74, 0], [-0.05, 0, 1.77]]}, {"site": "Zn", "mean": 1.8, "tensor": [[2.06, 0, 0], [0, 2.06, 0], [0, 0, 1.29]]}, {"site": "N1", "mean": -2.72, "tensor": [[-2.74, 0, 0], [0, -2.74, 0], [0, 0, -2.67]]}, {"site": "N2", "mean": -2.69, "tensor": [[-2.76, 0, 0], [0, -2.76, 0], [0, 0, -2.56]]}, {"site": "N3", "mean": -2.57, "tensor": [[-2.64, 0, 0], [0, -2.36, 0], [0, 0, -2.69]]}]}, "structure": {"cell": {"a": 5.941, "c": 12.168}, "sites": [["Mg", "4c", "1/3", "2/3", 0.25], ["Mg", "12k", 0.3288, 0, 0.0796], ["Zn", "2a", 0, 0, 0.25], ["N", "2b", 0, 0, 0], ["N", "4d", "1/3", "2/3", 0], ["N", "6g", 0.3304, 0, 0.25]], "relaxed_in": "r²SCAN", "starting_structure": "a calculated one from the Alexandria database"}, "ground_state": {"method": "r²SCAN", "program": "dft", "energy_above_hull_meV_per_atom": 51, "magnetic_order": "none"}, "run_times": {"this_property": ["HSE06 single point (30 atoms, 18 k-points): 22 s on 16 vCPUs (AMD EPYC).", "HSE06 DFPT permittivity and Born charges with their ground state (30 atoms, 18 k-points, 256-point k-mesh for the field's response in a reduced basis, 4-point k-mesh for the exact exchange in that response): 50 min on 32 vCPUs (Intel Xeon).", "Together these used 27 vCPU-hours."]}}